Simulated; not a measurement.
{"formula": "Ba3NiAu", "space_group": "C2/m", "property": "electric field gradients and quadrupole couplings", "method": {"name": "r²SCAN+rVV10", "program": "our DFT code", "known_error": "These runs use our DFT code's usual PAW data, as the ground state did."}, "notes": ["The gradients are for atoms at rest. Vzz is the tensor's principal value of largest size. A coupling is the size of eQVzz/h, for the isotope's tabulated quadrupole moment Q (Stone, IAEA, INDC(NDS)-0833, 2021). A site's number counts its element's sites in the structure's order.", "Spin–orbit coupling is left out, which can move the gradients at and beside Au. In our tests it moved some heavy elements' by next to nothing, and Bi's in Bi₂Se₃ by over half.", "The gradients are those of the magnetic state, whose order, uneven filling of the orbitals or slight distortion can give a site a gradient or an asymmetry that the structure's symmetry forbids. Where it makes a site's atoms differ, the largest is given. An NQR line leaves out the hyperfine field of that order, which would split it."], "caution": "Some of these results are doubtful; see the notes after them.", "values": {"sites": {"Ba1": {"Vzz_1e21_V_per_m2": 2.08, "asymmetry": 0.44, "isotope": "137Ba", "quadrupole_coupling_size_MHz": 11.9, "highest_NQR_line_MHz": 6.13}, "Ba2": {"Vzz_1e21_V_per_m2": -2.15, "asymmetry": 0.2, "isotope": "137Ba", "quadrupole_coupling_size_MHz": 12.2, "highest_NQR_line_MHz": 6.16}, "Ba3": {"Vzz_1e21_V_per_m2": 2.79, "asymmetry": 0.99, "isotope": "137Ba", "quadrupole_coupling_size_MHz": 15.9, "highest_NQR_line_MHz": 9.15}, "Ni": {"Vzz_1e21_V_per_m2": 1.56, "asymmetry": 0.17, "isotope": "61Ni", "quadrupole_coupling_size_MHz": 6.1, "highest_NQR_line_MHz": 3.07}, "Au": {"Vzz_1e21_V_per_m2": 8.05, "asymmetry": 0.24, "Vzz_axis": "at 62° to its shortest bond (to Au)", "isotope": "197Au", "quadrupole_coupling_size_MHz": 107, "highest_NQR_line_MHz": 53.8}}}, "structure": {"cell": {"a": 18.977, "b": 4.259, "c": 9.954, "beta": 102.11}, "sites": [["Ba", "4i", 0.0594, 0, 0.3579], ["Ba", "4i", 0.2197, 0, 0.7109], ["Ba", "4i", 0.3949, 0, 0.043], ["Ni", "4i", 0.2373, 0, 0.0253], ["Au", "4i", 0.4256, 0, 0.3821]], "relaxed_in": "r²SCAN+rVV10", "starting_structure": "a calculated one from the Alexandria database"}, "ground_state": {"method": "r²SCAN+rVV10", "program": "our DFT code", "energy_above_hull_meV_per_atom": 45, "magnetic_order": "antiferromagnetic"}, "notes_on_the_results": {"notes": ["The gradient at Au is less sure than the known error says. Those of linear gold(I) were 11 to 38% too small, and those of square-planar gold(III) up to 1.9 mm/s off, most of all where the measured one is near zero.", "The gradient at Ni is less sure than the known error says. In our repeats of gradients over 0.3 × 10²¹ V/m² that passed our other checks, our DFT code's and VASP's sizes differed by over a quarter at 17 of 48 sites of Ni, against 4% of the sites of most other elements.", "At Ba1, Ba2, Ba3 and Ni, a coarser mesh of k-points may change the gradient by up to a quarter, or by 0.04 × 10²¹ V/m² where it is small.", "Where the asymmetry is near 1, Vzz's sign and axis say little.", "The remaining notes are on the crystal's structure and ground state.", "DFT often gives a metal weak moments that the real one lacks, so this one's may not be real."]}, "run_times": {"this_property": ["Our DFT code, r²SCAN+rVV10 single point with electric field gradients (20 atoms, 300 k-points, spin-polarised): 7.0 min on 16 vCPUs (Intel Xeon).", "Our DFT code, r²SCAN+rVV10 single point with electric field gradients on a coarser k-mesh as a check (20 atoms, 144 k-points, spin-polarised): 2.6 min on 16 vCPUs (Intel Xeon).", "Together these used 2.6 vCPU-hours."]}}